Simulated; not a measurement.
{"material": "amorphous SiO₂/largely crystalline HfO₂ with an oxide layer of 75% Pr and 25% P", "family": "dipole layers between amorphous silica and largely crystalline hafnia", "design": {"dopant": "Pr", "codopant": "P", "share": 25}, "added_cations_1e14_per_cm2": {"P": 1.81, "Pr": 5.44}, "method": "Learned potentials made this structure. NEP89 quenched the two films, and PET-MAD relaxed them, and then, with every mass set to 25 u, melted the middle of the stack at 5000 K, held it at 3200 K for 4.5 ps, cooled it to 1400 K in 9 ps and then to 100 K, and relaxed it. r²SCAN in our DFT code at 500 eV (PAW, Γ point, dipole correction) then relaxed it for up to 12 steps, towards 0.12 eV/Å. Atoms tagged 0 stayed where the potentials put them, and those tagged 2 moved as one body. The undoped stacks' and crystalline oxides' values were calculated beforehand in our DFT code, with the same PAW files. A threshold shift is the vacuum step of a blank, which is the same stack with a layer of HfO₂, less this stack's. The learned potential is poor for open 4f shells, so it melted La in place of Pr, and only the DFT relaxation tells the two apart. There Pr is trivalent, with its 4f electrons held in the core, so their levels are left out of the gap. In trials with P alone, no chain of bonds joined the silica to the hafnia in 3 of 16 cells. The shift of such a cell is that of two separate faces with the oxide between them, and not of a bonded gate stack.", "check_against_measurements": "This method missed its check: for six elements, differences between mean shifts were 0.32 V off, where 0.25 was allowed and predicting no change gives 0.44. That supports a large change's direction, and not its size. The other quantities are unchecked. No measured shift was compared for P. No measured shift was compared for Pr.", "limits": "There is no silicon channel, gate metal or fixed charge, and the layer was put at the interface by hand. The potentials have no explicit long-range electrostatics. PET-MAD's energies favour large dipoles more than r²SCAN's do, so it probably exaggerates differences between layers. The slab's free faces can set its gap. The melt's height is fixed by an assumed volume for each oxide, which the added thickness mostly repeats.", "note": "This is one small glass. Its step scatters from glass to glass by 0.6 to 1.2 V, depending on the layer, so only the mean of many is a prediction. A state's shares are as our DFT code divides it among the atoms, and another division would give other shares.", "caution": "Some of these results are doubtful; see the notes after them.", "zero_of_the_shifts": "The blank only adds HfO₂ to HfO₂, which should shift nothing, yet its vacuum step lies 0.26 ± 0.05 V from that of the stack with no layer, for an unknown cause. So the zero of these shifts is unsure by about that much, and those from the blank were mostly more negative than the measured ones.", "threshold_shift_of_all_cells_V": {"mean": -0.484, "standard_error": 0.085, "cells": 127, "mean_from_the_stack_with_no_layer": -0.223}, "r2SCAN": {"vacuum_step_hafnia_less_silica_eV": -0.517, "slab_gap_eV": 4.286, "highest_filled_state_shares": {"O": 0.95, "Si": 0.0, "Hf": 0.05, "P": 0.0, "Pr": 0.0}, "lowest_empty_state_shares": {"O": 0.39, "Si": 0.04, "Hf": 0.04, "P": 0.01, "Pr": 0.53}, "threshold_shift_V": -0.944, "largest_force_left_eV_per_angstrom": 0.612, "dopants": {"P": {"effective_coordination_number": 3.99, "oxygen_bond_angstrom": 1.537, "share_of_its_oxygens_on_Si": 0.0, "share_of_its_oxygens_on_Hf": 0.75}, "Pr": {"effective_coordination_number": 5.39, "oxygen_bond_angstrom": 2.416, "share_of_its_oxygens_on_Si": 0.38, "share_of_its_oxygens_on_Hf": 0.65}}, "Si_O_Si_bridges": 42, "oxygens_on_one_Si": 12, "O_O_bonds": 0}, "structure_from_the_learned_potentials": {"cell_angstrom": [10.5, 10.5, 30.0], "elements": "O Si O O O O O O O O O O O Si Si Si O O Si Si O O O O Si Si O Si Si O Si O Si O O O O Si O Si Si O O O Si O O O O O Si O O O O O O O Si O Si O Si O O Si Si Si Si O O O Hf O O Hf Hf O O O O O O O O O O O O Hf O O O Hf O Hf O O O O O O Hf O Hf O O Hf Hf Hf O O Hf O O O Hf Hf O O O O Hf O Hf Hf O Hf O Hf O Hf O O Hf Hf O O O Hf O O O Hf O P O P O Pr Pr Pr O Pr O Pr Pr O O O O O O O O O", "tags": "0110011100010000110011011111000110010011100000101001011000011110001100111112112222211121222111121121222111221121222211221121212211222112221112121111111111111111111111", "positions_angstrom": [[9.02, 7.674, 6.287], [8.796, 8.129, 12.487], [3.552, 7.354, 10.868], [6.569, 7.898, 8.897], [5.704, 0.952, 7.939], [6.702, 0.036, 13.12], [6.128, 2.935, 12.58], [2.716, 1.402, 10.206], [7.184, 9.766, 6.349], [5.627, 4.313, 5.721], [6.888, 3.154, 7.606], [2.105, 1.403, 12.956], [9.786, 10.264, 6.247], [10.114, 6.482, 6.625], [3.222, 9.884, 6.567], [6.782, 3.162, 5.977], [0.876, 4.905, 12.522], [1.748, 3.251, 18.901], [4.653, 4.762, 6.987], [9.652, 3.538, 6.262], [5.81, 6.199, 10.679], [1.137, 7.279, 11.265], [3.261, 10.345, 8.119], [5.699, 2.764, 9.979], [5.549, 5.72, 14.562], [2.187, 7.764, 10.074], [1.935, 9.4, 10.04], [0.588, 6.486, 12.6], [9.175, 4.836, 8.884], [6.327, 1.685, 5.487], [5.993, 0.391, 6.415], [6.919, 10.099, 10.34], [4.921, 7.085, 11.676], [0.166, 2.249, 6.12], [3.303, 5.57, 6.562], [1.966, 5.87, 18.599], [5.41, 5.811, 7.952], [2.508, 6.942, 6.979], [1.662, 5.133, 15.69], [5.13, 2.453, 11.472], [7.713, 8.856, 9.611], [2.224, 7.022, 8.572], [3.272, 8.268, 6.487], [9.987, 6.098, 8.217], [8.67, 9.215, 6.778], [1.891, 0.118, 5.946], [8.447, 8.156, 10.864], [4.352, 3.371, 7.823], [5.355, 8.664, 12.033], [10.084, 5.055, 5.815], [0.534, 0.724, 6.649], [9.799, 4.578, 10.328], [1.067, 7.062, 6.268], [9.505, 6.663, 12.66], [4.892, 0.812, 11.47], [8.748, 9.251, 8.399], [8.274, 3.358, 5.406], [9.363, 3.619, 7.845], [5.638, 2.512, 8.412], [3.659, 3.14, 11.763], [6.019, 10.187, 11.691], [4.938, 6.262, 13.096], [10.391, 3.877, 11.648], [4.597, 10.316, 5.847], [0.81, 0.624, 8.279], [6.348, 6.304, 9.152], [2.341, 2.203, 11.574], [1.33, 6.703, 15.67], [2.168, 0.381, 9.169], [7.698, 5.417, 9.148], [9.904, 9.276, 12.838], [0.987, 2.861, 11.06], [1.935, 9.876, 20.483], [0.227, 8.74, 20.961], [0.127, 2.349, 15.297], [1.986, 0.797, 24.162], [2.052, 4.795, 20.372], [3.935, 5.873, 20.211], [3.735, 7.196, 24.593], [3.735, 10.003, 24.534], [7.234, 10.005, 24.542], [7.237, 1.946, 24.592], [3.736, 4.754, 24.539], [3.981, 9.591, 14.591], [6.401, 2.102, 15.865], [8.588, 1.435, 20.049], [8.976, 4.8, 22.586], [6.544, 5.616, 17.574], [8.985, 7.522, 22.778], [8.985, 0.8, 24.164], [5.484, 10.048, 22.58], [5.672, 7.135, 15.384], [7.312, 6.168, 20.324], [8.968, 5.065, 20.48], [0.236, 3.584, 20.985], [1.986, 6.048, 24.166], [6.834, 4.741, 14.801], [6.723, 9.466, 16.04], [8.975, 10.049, 22.58], [6.078, 1.354, 20.359], [7.234, 4.756, 24.547], [5.485, 4.8, 22.585], [5.487, 0.799, 24.166], [7.115, 8.912, 20.956], [5.425, 9.934, 19.911], [3.99, 8.694, 20.94], [3.736, 1.944, 24.592], [0.236, 3.385, 23.066], [5.902, 8.925, 14.328], [0.587, 7.353, 18.683], [1.983, 4.796, 22.584], [7.037, 2.498, 18.38], [3.738, 8.634, 23.063], [1.986, 2.269, 22.774], [5.486, 7.521, 22.78], [1.983, 10.045, 22.579], [5.498, 6.89, 20.674], [10.437, 2.427, 19.281], [0.234, 10.004, 24.532], [0.237, 7.196, 24.592], [2.581, 7.586, 16.225], [1.921, 8.837, 18.739], [0.236, 8.633, 23.062], [3.487, 0.526, 19.849], [7.236, 3.39, 23.069], [8.956, 9.738, 20.309], [7.237, 7.198, 24.594], [3.736, 3.385, 23.066], [7.504, 10.038, 18.738], [6.946, 0.609, 17.118], [0.238, 1.945, 24.591], [8.984, 6.05, 24.169], [5.488, 2.272, 22.78], [0.43, 0.619, 20.165], [6.106, 3.922, 16.707], [5.487, 6.049, 24.17], [8.986, 2.273, 22.778], [0.235, 4.754, 24.537], [9.247, 3.973, 18.865], [3.543, 2.362, 18.92], [5.468, 7.982, 18.913], [1.986, 7.519, 22.776], [0.163, 6.105, 20.291], [7.235, 8.638, 23.066], [0.819, 10.459, 15.579], [10.322, 1.066, 16.075], [4.501, 4.783, 15.475], [7.244, 2.216, 19.898], [0.015, 1.261, 17.586], [2.397, 3.137, 15.172], [1.524, 9.698, 13.352], [3.138, 9.958, 16.753], [9.311, 3.185, 12.55], [7.795, 2.324, 13.873], [2.932, 1.759, 16.96], [3.983, 6.227, 17.637], [7.497, 7.638, 17.507], [3.459, 3.335, 20.775], [4.543, 3.786, 17.943], [0.078, 7.087, 16.68], [8.828, 0.705, 15.888], [1.208, 7.149, 14.005], [5.126, 0.239, 17.971], [7.358, 3.448, 20.806], [7.519, 8.035, 13.452], [9.271, 8.242, 18.922]]}, "structure_after_r2SCAN": {"cell_angstrom": [10.5, 10.5, 30.0], "elements": "O Si O O O O O O O O O O O Si Si Si O O Si Si O O O O Si Si O Si Si O Si O Si O O O O Si O Si Si O O O Si O O O O O Si O O O O O O O Si O Si O Si O O Si Si Si Si O O O Hf O O Hf Hf O O O O O O O O O O O O Hf O O O Hf O Hf O O O O O O Hf O Hf O O Hf Hf Hf O O Hf O O O Hf Hf O O O O Hf O Hf Hf O Hf O Hf O Hf O O Hf Hf O O O Hf O O O Hf O P O P O Pr Pr Pr O Pr O Pr Pr O O O O O O O O O", "tags": "0110011100010000110011011111000110010011100000101001011000011110001100111112112222211121222111121121222111221121222211221121212211222112221112121111111111111111111111", "positions_angstrom": [[9.02, 7.674, 6.287], [8.712, 8.233, 12.501], [3.406, 7.387, 10.878], [6.569, 7.898, 8.897], [5.704, 0.952, 7.939], [6.728, -0.032, 12.88], [6.478, 2.867, 12.478], [2.759, 1.419, 10.161], [7.184, 9.766, 6.349], [5.627, 4.313, 5.721], [6.888, 3.154, 7.606], [2.118, 1.682, 12.797], [9.786, 10.264, 6.247], [10.114, 6.482, 6.625], [3.222, 9.884, 6.567], [6.782, 3.162, 5.977], [0.741, 4.961, 12.548], [1.873, 3.409, 18.353], [4.653, 4.762, 6.987], [9.652, 3.538, 6.262], [5.689, 6.167, 10.613], [0.958, 7.261, 11.09], [3.261, 10.345, 8.119], [5.834, 2.855, 9.938], [5.596, 5.923, 14.377], [2.086, 7.777, 10.031], [1.891, 9.434, 10.061], [0.502, 6.551, 12.504], [9.175, 4.836, 8.884], [6.327, 1.685, 5.487], [5.993, 0.391, 6.415], [6.967, 10.227, 10.134], [4.855, 7.195, 11.501], [0.166, 2.249, 6.12], [3.303, 5.57, 6.562], [2.026, 6.108, 18.22], [5.41, 5.811, 7.952], [2.508, 6.942, 6.979], [1.732, 5.271, 15.391], [5.361, 2.524, 11.454], [7.702, 8.879, 9.577], [2.224, 7.022, 8.572], [3.272, 8.268, 6.487], [9.987, 6.098, 8.217], [8.67, 9.215, 6.778], [1.891, 0.118, 5.946], [8.326, 8.201, 10.885], [4.352, 3.371, 7.823], [5.36, 8.756, 11.662], [10.084, 5.055, 5.815], [0.534, 0.724, 6.649], [9.763, 4.596, 10.331], [1.067, 7.062, 6.268], [9.447, 6.79, 12.676], [4.945, 0.92, 11.335], [8.748, 9.251, 8.399], [8.274, 3.358, 5.406], [9.363, 3.619, 7.845], [5.638, 2.512, 8.412], [3.911, 3.245, 11.712], [6.032, 10.259, 11.444], [4.923, 6.636, 13.019], [10.574, 3.858, 11.496], [4.597, 10.316, 5.847], [0.81, 0.624, 8.279], [6.348, 6.304, 9.152], [2.544, 2.418, 11.427], [1.424, 6.844, 15.4], [2.168, 0.381, 9.169], [7.698, 5.417, 9.148], [9.732, 9.463, 12.776], [1.427, 3.345, 10.781], [2.018, 10.115, 19.999], [0.327, 8.896, 20.396], [-0.014, 2.127, 14.925], [2.092, 0.94, 23.645], [2.154, 4.917, 19.867], [4.093, 5.956, 19.678], [3.841, 7.339, 24.076], [3.841, 10.146, 24.017], [7.34, 10.148, 24.025], [7.343, 2.089, 24.075], [3.842, 4.896, 24.022], [3.753, 9.577, 14.04], [6.94, 2.322, 15.426], [8.728, 1.579, 19.565], [9.082, 4.943, 22.069], [6.637, 5.755, 17.277], [9.091, 7.664, 22.261], [9.091, 0.942, 23.647], [5.59, 10.191, 22.063], [5.592, 7.291, 15.3], [7.438, 6.377, 19.878], [9.052, 5.222, 19.972], [0.343, 3.739, 20.468], [2.092, 6.19, 23.649], [6.968, 5.132, 14.549], [6.23, 9.748, 15.699], [9.081, 10.191, 22.063], [6.264, 1.487, 19.973], [7.34, 4.898, 24.03], [5.591, 4.942, 22.068], [5.593, 0.941, 23.649], [7.225, 9.076, 20.466], [5.508, 10.116, 19.543], [4.12, 8.787, 20.456], [3.842, 2.087, 24.075], [0.343, 3.527, 22.549], [5.685, 8.922, 14.006], [0.667, 7.585, 18.346], [2.089, 4.938, 22.067], [7.15, 2.646, 17.956], [3.844, 8.776, 22.546], [2.093, 2.412, 22.257], [5.592, 7.664, 22.264], [2.089, 10.187, 22.062], [5.589, 7.039, 20.161], [10.577, 2.608, 18.772], [0.34, 10.146, 24.015], [0.343, 7.339, 24.075], [2.711, 7.682, 15.91], [2.001, 9.111, 18.238], [0.342, 8.776, 22.545], [3.633, 0.709, 19.586], [7.342, 3.532, 22.552], [9.019, 9.9, 19.796], [7.343, 7.34, 24.077], [3.843, 3.527, 22.549], [7.504, 10.193, 18.273], [6.914, 0.811, 16.719], [0.344, 2.087, 24.074], [9.09, 6.193, 23.652], [5.594, 2.414, 22.263], [0.585, 0.886, 19.78], [6.363, 4.095, 16.285], [5.593, 6.192, 23.653], [9.092, 2.415, 22.261], [0.341, 4.897, 24.02], [9.361, 4.126, 18.344], [3.697, 2.435, 18.418], [5.523, 8.188, 18.402], [2.092, 7.661, 22.259], [0.212, 6.285, 19.878], [7.341, 8.781, 22.549], [0.93, 10.357, 15.298], [10.326, 0.855, 15.775], [4.599, 4.861, 15.13], [7.387, 2.354, 19.452], [-0.018, 1.18, 17.249], [2.243, 3.185, 14.877], [1.531, 9.85, 13.03], [3.302, 9.986, 16.374], [9.743, 2.734, 12.198], [8.202, 1.783, 13.492], [2.885, 1.784, 16.536], [4.095, 6.232, 17.223], [7.476, 7.858, 17.016], [3.555, 3.464, 20.252], [4.715, 3.803, 17.439], [0.163, 7.251, 16.355], [8.887, 0.319, 15.579], [1.268, 7.317, 13.749], [5.098, 0.697, 17.648], [7.493, 3.608, 20.321], [7.435, 8.06, 13.463], [9.294, 8.436, 18.405]]}, "notes_on_the_results": {"known_limit": "Where our DFT code holds a lanthanide's 4f shell in the core, it uses pslibrary's PAW files with an added f projector. That projector was set by agreement with VASP, so a repeat in VASP isn't wholly independent. "}, "run_times": ["melt and quench of 2 cells with the learned potential PET-MAD, 64 runs (166 atoms): 2,110 to 5,185 s each on 4 vCPUs (AMD EPYC, Intel Xeon).", "r²SCAN relaxation in our DFT code, 127 runs (166 atoms): 153 to 1,042 s each on 16 vCPUs (AMD EPYC, Intel Xeon).", "HSE06 single point in our DFT code, 4 runs (166 atoms): 473 to 722 s each on 16 vCPUs (AMD EPYC)."]}